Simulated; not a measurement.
{"formula": "YMg5Rh", "space_group": "Cmcm", "property": "relaxed structure and formation energy", "method": {"name": "r²SCAN", "program": "dft", "known_error": "On alloys and other crystals with few anions or none in our tests, it missed measured formation enthalpies by 0.05 eV per atom and volumes by 1.5% on average. Its competing phases and elements may have used any of our builds. Put on one zero, their energies agreed within 0.13 meV per atom in nine of ten, but about one magnetic run in fifty ended in another state."}, "notes": ["A learned potential took the relaxation's first steps, and DFT finished it. No distortion of lower symmetry was looked for, except any that an order of spins or orbitals brings, so the crystal may be unstable against one.", "The hull is built from a list of measured and predicted phases of these elements, in the same method. Most of those were relaxed by a learned potential and then loosely by DFT, which in a few left the potential's cell as it was.", "In our tests the cohesive energies of 22 transition metals missed by 0.4 eV per atom on average, and a compound carries its elements' errors in proportion.", "The states at the Fermi level are averaged over about 0.1 eV.", "A label such as Mg1 counts that element's sites, in the structure's order.", "The formation energy is relative to hcp Y (ferromagnetic in r²SCAN, unlike the real metal; the moments lower that metal by about 40 meV per Y atom), hcp Mg and fcc Rh.", "Our list of phases has no other structure of this formula, so none was compared."], "values": {"formation_energy_eV_per_atom": -0.293, "energy_above_hull_meV_per_atom": 0, "cohesive_energy_eV_per_atom": 2.88, "band_gap_eV": 0.0, "states_at_fermi_level_per_eV_per_atom": 0.41, "unenhanced_sommerfeld_coefficient_mJ_per_K2_per_mol_of_atoms": 0.97, "density_g_per_cm3": 3.42, "volume_Å3_per_atom": 21.74, "magnetic_order": "none", "dimensions_of_bonding": 3, "is_polar": false, "nearest_neighbours_Å": {"Mg–Rh": 2.73, "Y–Rh": 2.95, "Mg–Mg": 3.03}, "neighbours": {"Y": "3 Rh (1 at 2.95 and 2 at 2.98 Å) and 12 Mg at 3.26 to 3.73 Å", "Mg1": "10 Mg (4 at 3.11, 4 at 3.15 and 2 at 3.16 Å) and 2 Y at 3.73 Å", "Mg2": "1 Rh at 2.73 Å, 9 Mg at 3.05 to 3.28 Å and 2 Y at 3.39 Å [cuboctahedron]", "Mg3": "2 Rh at 2.74 Å (102° apart), 7 Mg at 3.03 to 3.28 Å and 3 Y (1 at 3.26 and 2 at 3.38 Å)", "Rh": "6 Mg (2 at 2.73 and 4 at 2.74 Å) and 3 Y (1 at 2.95 and 2 at 2.98 Å)"}, "lowest_mixture_of_other_formulas": [{"formula": "Mg44Rh7", "space_group": "F-43m", "share_of_atoms": 0.43, "formation_energy_eV_per_atom": -0.228, "structure_is_from": "the Materials Project"}, {"formula": "Y6Mg23Rh", "space_group": "Fm-3m", "share_of_atoms": 0.354, "formation_energy_eV_per_atom": -0.142, "structure_is_by_analogy": true}, {"formula": "YMgRh", "space_group": "Pnma", "share_of_atoms": 0.216, "formation_energy_eV_per_atom": -0.664, "structure_is_by_analogy": true}], "energy_above_that_mixture_meV_per_atom": -1}, "structure": {"cell": {"a": 4.267, "b": 10.046, "c": 14.2}, "sites": [["Y", "4c", 0, 0.1132, 0.25], ["Mg", "4a", 0, 0, 0], ["Mg", "8f", 0, 0.2953, 0.5758], ["Mg", "8f", 0, 0.4002, 0.1432], ["Rh", "4c", 0, 0.8197, 0.25]], "relaxed_in": "r²SCAN", "before_relaxation": {"source": "a guess, made by putting other elements into another crystal's structure, and relaxing or resizing it with learned potentials", "space_group": "Cmcm", "cell": {"a": 4.115, "b": 10.154, "c": 14.542}, "sites": [["Y", "4c", 0, 0.1137, 0.25], ["Mg", "4a", 0, 0, 0], ["Mg", "8f", 0, 0.2974, 0.5748], ["Mg", "8f", 0, 0.399, 0.1426], ["Rh", "4c", 0, 0.811, 0.25]]}}, "notes_on_the_results": {"notes": ["The relaxed crystal is itself among the listed phases, one built by analogy with a form of NdMg₅Ni.", "No moments survive from a start with parallel spins."]}, "run_times": {"relaxation_and_ground_state": ["The learned potential PET-MAD, first guess at the structure, which DFT may not use (14 atoms): 14 s on 4 vCPUs (AMD EPYC).", "r²SCAN single point, 2 runs (14 atoms): 14 s (120 k-points, light settings) and 18 s (40 k-points, spin-polarised) on 4 vCPUs (AMD EPYC).", "r²SCAN single point, 2 runs (14 atoms): 9 s (324 k-points) and 9 s (120 k-points, spin-polarised, light settings) on 16 vCPUs (AMD EPYC).", "r²SCAN relaxation (14 atoms, 180 k-points, 6 steps): 17 s on 16 vCPUs (AMD EPYC).", "r²SCAN single point with band energies (14 atoms, 160 k-points, bands at 147 k-points): 17 s on 16 vCPUs (AMD EPYC).", "Together these used 17 vCPU-minutes."]}}